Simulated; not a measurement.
{"formula": "Sr5MnFe4O10", "space_group": "Cmmm", "property": "magnetic ground state among collinear orders", "method": {"name": "r²SCAN+U (U = 1.7 eV on Mn and 2.5 eV on Fe)", "program": "dft", "known_error": "On oxides and halides with a U in our tests, it told rightly whether a magnet has a net moment or is an antiferromagnet in 158 of 184, missed measured ordered moments by 0.3 μB on average, and gave an order to 10 of 11 that really have none. Its competing phases and elements may have used any of our builds. Put on one zero, their energies agreed within 0.13 meV per atom in nine of ten, but about one magnetic run in fifty ended in another state."}, "notes": ["The moments are spins alone, and a site's is that within a sphere whose radius is about 0.4 of its atom's shortest bond.", "A label such as Mn1 counts that element's sites, in the structure's order.", "Moments that are too large can reverse the polarisation's sign, as they do in iron."], "caution": "Some of these results are doubtful; see the notes after them.", "structure": {"cell": {"a": 8.036, "b": 39.96, "c": 3.458}, "sites": [["Sr", "4e", 0.25, 0.25, 0], ["Sr", "8p", 0.2496, 0.1499, 0], ["Sr", "8p", 0.2493, 0.0497, 0], ["Mn", "2c", 0.5, 0, 0.5], ["Mn", "2d", 0, 0, 0.5], ["Fe", "4j", 0, 0.0999, 0.5], ["Fe", "4j", 0, 0.2, 0.5], ["Fe", "4j", 0, 0.3001, 0.5], ["Fe", "4j", 0, 0.4001, 0.5], ["O", "4h", 0.2391, 0, 0.5], ["O", "4j", 0, 0.049, 0.5], ["O", "4j", 0, 0.1501, 0.5], ["O", "4j", 0, 0.25, 0.5], ["O", "4j", 0, 0.3503, 0.5], ["O", "4j", 0, 0.4495, 0.5], ["O", "8q", 0.2472, 0.0999, 0.5], ["O", "8q", 0.2498, 0.3, 0.5]], "relaxed_in": "r²SCAN+U (U = 1.7 eV on Mn and 2.5 eV on Fe)", "starting_structure": "a calculated one from the Materials Project"}, "values": {"magnetic_order": "ferrimagnetic", "kind_of_order_is_decided_in_this_method": false, "net_moment_μB_per_formula_unit": 4.0, "magnetisation_T": 0.17, "site_moments_μB": {"Mn1": 3.75, "Mn2": 3.13, "Fe1": 3.35, "Fe2": -3.35, "Fe3": 3.36, "Fe4": -3.34, "O1": 0.03, "O2": 0.05, "O6": -0.04}, "list_of_orders": [{"order": "the ground state's order (spins opposed in none of the Fe1–Mn2 pairs at 3.99 Å, all of the Fe4–Mn1 pairs at 4.01 Å, all of the Fe3–Fe4 pairs at 4.01 Å and all of the Fe2–Fe3 pairs at 4.02 Å)", "energy_meV_per_magnetic_atom": -65}, {"order": "spins opposed in none of the Fe1–Mn2 pairs at 3.99 Å, all of the Fe4–Mn1 pairs at 4.01 Å, all of the Fe3–Fe4 pairs at 4.01 Å and 2/3 of the Fe2–Fe3 pairs at 4.02 Å", "energy_meV_per_magnetic_atom": -58}, {"order": "spins opposed in all of the Fe1–Mn2 pairs at 3.99 Å, none of the Fe4–Mn1 pairs at 4.01 Å, all of the Fe3–Fe4 pairs at 4.01 Å and all of the Fe2–Fe3 pairs at 4.02 Å", "energy_meV_per_magnetic_atom": -57}, {"order": "spins opposed in all of the Fe1–Mn2 pairs at 3.99 Å, all of the Fe4–Mn1 pairs at 4.01 Å, all of the Fe3–Fe4 pairs at 4.01 Å and all of the Fe2–Fe3 pairs at 4.02 Å", "energy_meV_per_magnetic_atom": -49}, {"order": "parallel spins", "energy_meV_per_magnetic_atom": 0}, {"order": "Fe opposed to Mn (spins opposed in all of the Fe1–Mn2 pairs at 3.99 Å, all of the Fe4–Mn1 pairs at 4.01 Å, none of the Fe3–Fe4 pairs at 4.01 Å and none of the Fe2–Fe3 pairs at 4.02 Å)", "energy_meV_per_magnetic_atom": 9.8}]}, "ground_state": {"method": "r²SCAN+U", "program": "dft", "energy_above_hull_meV_per_atom": 50}, "notes_on_the_results": {"notes": ["By their coarse meshes of k-points, the list's energies can be several meV off.", "The polarisation is averaged over about 0.1 eV, and is negative since it favours the minority spin.", "The lowest calculated mixture of competing phases rests on the fitted energy of Fe, with which that metal's compounds are usually off by 0.1 eV for each of its atoms, and seldom by over 0.3. Alloys and other metal-rich compounds of Fe are left out in r²SCAN+U, and one of them might lower the mixture.", "Spins are parallel out to 3.46 Å, and opposed in all of the Fe4–Mn1 pairs at 3.99 Å and in none of the Fe1–Mn2 pairs at 3.99 Å. The pairs that O bridges at over 140° are Fe–O–Mn at 3.99 Å (180°), half opposed; Fe–O–Fe at 4.00 Å (180°) and 4.02 Å (180°), all opposed; and Mn–O–Mn at 4.02 Å (180°), all parallel.", "This is the lowest state found from 73 collinear starts. The list's distances and energies, per Mn or Fe atom, are from rougher runs with fewer k-points, on the structure relaxed from parallel spins. With the two compared states relaxed and with the full k-points, this state lies 69 meV per Mn or Fe atom below parallel spins. The list leaves out further states, from −55 up.", "The electrons with a U may settle in several states, and this is the lowest that a search found in this cell.", "The majority spin has a gap of 0.11 eV, with the Fermi level within 0.05 eV of its upper edge.", "The crystal comes out as a metal with its U, which suits insulators: a U favours moments, and an order of charges or orbitals that would open a gap can be missed."]}}